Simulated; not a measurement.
{"formula": "Nb2WO7F", "space_group": "Cmmm", "property": "magnetic ground state among collinear orders", "method": {"name": "r²SCAN+U (U = 3 eV on W)", "program": "dft", "known_error": "On oxides and halides with a U in our tests, it told rightly whether a magnet has a net moment or is an antiferromagnet in 158 of 184, missed measured ordered moments by 0.3 μB on average, and gave an order to 10 of 11 that really have none. Its competing phases and elements may have used any of our builds. Put on one zero, their energies agreed within 0.13 meV per atom in nine of ten, but about one magnetic run in fifty ended in another state."}, "notes": ["The moments are spins alone, and a site's is that within a sphere whose radius is about 0.4 of its atom's shortest bond. That holds only a third to three quarters of a 4d or 5d ion's spin.", "A label such as O1 counts that element's sites, in the structure's order.", "The values with spin–orbit coupling rest on a further run, with no atom moved and the spins started along c. All the others leave it out.", "The magnetic orders were compared without spin–orbit coupling, which is strong on W, and can change which is lowest.", "A U can give moments to a compound with one d electron that really has none, as it does the metal SrVO₃, and VO₂, whose ions really pair."], "caution": "Some of these results are doubtful; see the notes after them.", "structure": {"cell": {"a": 6.473, "b": 10.583, "c": 3.828}, "sites": [["Nb", "4i", 0, 0.3032, 0], ["W", "2a", 0, 0, 0], ["O", "2d", 0, 0, 0.5], ["O", "4j", 0, 0.3091, 0.5], ["O", "8p", 0.1908, 0.1429, 0], ["F", "2b", 0.5, 0, 0]], "relaxed_in": "r²SCAN+U (U = 3 eV on W)", "starting_structure": "a calculated one, made by putting other elements into a structure from the Materials Project or the Crystallography Open Database and relaxing it with the learned potential PET-OMat"}, "values": {"magnetic_order": "antiferromagnetic", "kind_of_order_is_decided_in_this_method": true, "net_moment_μB_per_formula_unit": 0.0, "site_moments_μB": {"W": [0.31, -0.31], "O1": [0.08, -0.08]}, "with_spin_orbit": {"sizes_of_spin_moments_μB": {"W": 0.2}}, "without_it_on_the_same_k_points": {"sizes_of_spin_moments_μB": {"W": 0.32}}, "list_of_orders": [{"order": "the ground state's order (spins opposed in half of the W–W pairs at 6.20 Å)", "energy_meV_per_magnetic_atom": -11.6}, {"order": "spins opposed in all of the W–W pairs at 6.20 Å", "energy_meV_per_magnetic_atom": -6.1}, {"order": "parallel spins", "energy_meV_per_magnetic_atom": 0}, {"order": "no moments", "energy_meV_per_magnetic_atom": 48}]}, "ground_state": {"method": "r²SCAN+U", "program": "dft", "energy_above_hull_meV_per_atom": 30}, "notes_on_the_results": {"notes": ["By their coarse meshes of k-points, the list's energies can be several meV off.", "Spins are parallel out to 3.83 Å, and opposed in half of the W–W pairs at 6.20 Å and in all at 6.47 Å. The spins form alternating (110) layers, 5.5 Å apart. The pairs that O bridges at over 140° are W–O–W at 3.83 Å (180°), all parallel.", "This is the lowest state found from nine collinear starts. The list's distances and energies, per W, are from rougher runs with fewer k-points, on the structure relaxed from parallel spins. With the two compared states relaxed and with the full k-points, this state lies 6.9 meV per W below parallel spins.", "The electrons with a U may settle in several states, and this is the lowest that a search found in this cell.", "The ground state's Fermi level lies about 1.7 eV above a gap of about 1.0 eV, with 2 electrons between them for every 22 atoms.", "The crystal comes out as a metal with its U, which suits insulators: a U favours moments, and an order of charges or orbitals that would open a gap can be missed."]}}